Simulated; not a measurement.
{"formula": "Ti6Fe5Co", "space_group": "Cmmm", "property": "plasma frequency and Fermi velocity", "method": {"name": "r²SCAN", "program": "The DFT code and BoltzTraP2 26.3.1", "known_error": "In our tests on 28 metals, its plasma frequencies missed the measured ones by 13% in the median and were mostly too high, most of all in the magnets Fe and FeSn, at 1.7 and 2.6 times the measured."}, "notes": ["BoltzTraP2 interpolated the bands from 11616 irreducible k-points. The sums over the Fermi surface are at 300 K, without spin–orbit coupling. The plasma frequency is Drude's, unscreened. All electrons are taken to have one mean free path λ, which isn't calculated. Correlations that make electrons heavier are left out.", "These are the figures of the magnetic order that is given, and can change much with that order.", "The remaining notes are on the crystal's structure and ground state.", "r²SCAN puts the magnetic metals Cr, Fe and Co too low in energy beside many of their compounds, so one that has been made can seem unstable, most of all where that element is among its competing phases.", "r²SCAN can give a metal moments that are too large, or that the real one lacks, and can choose the wrong order."], "values": {"plasma_frequency_eV": 3.47, "rms_fermi_velocity_1e5_m_per_s": 4.05, "resistivity_times_mean_free_path_1e-16_ohm_m2": 18.1, "lowest_plasma_frequency_eV": 3.32, "highest_plasma_frequency_eV": 3.66, "resistivity_times_mean_free_path_along_best_axis_1e-16_ohm_m2": 16.0, "resistivity_times_mean_free_path_along_worst_axis_1e-16_ohm_m2": 19.8, "spin_polarisation_of_current_percent": 6}, "structure": {"cell": {"a": 4.181, "b": 12.543, "c": 5.897}, "sites": [["Ti", "4k", 0, 0, 0.2486], ["Ti", "8n", 0, 0.3326, 0.2499], ["Fe", "2b", 0.5, 0, 0], ["Fe", "4i", 0, 0.1667, 0], ["Fe", "4j", 0, 0.1663, 0.5], ["Co", "2c", 0.5, 0, 0.5]], "relaxed_in": "r²SCAN", "starting_structure": "a calculated one from the Alexandria database"}, "ground_state": {"method": "r²SCAN", "program": "dft", "energy_above_hull_meV_per_atom": 9, "magnetic_order": "ferrimagnetic"}, "notes_on_the_results": {"notes": ["The plasma frequency is 3.66 eV along a, 3.42 along b and 3.32 along c, with a root mean square of 3.47.", "The resistivity times λ is 16.0 × 10⁻¹⁶ Ω m² along a, 18.8 along b and 19.8 along c, with a harmonic mean of 18.1.", "The mean plasma frequency is 2.53 eV for the majority spin and 2.37 eV for the minority spin, which add in squares. In these sums the two spins have 0.27 and 0.09 states per eV and atom, with root-mean-square velocities of 3.43 and 5.43 × 10⁵ m/s. With one relaxation time, the current's spin polarisation is 6%, in favour of the majority spin."]}, "run_times": {"this_property": ["r²SCAN single point with band energies, 47 runs (12 atoms, 576 k-points, spin-polarised): from 32 s (bands at 99 k-points) to 89 s (bands at 470 k-points) on 16 vCPUs, summing to 43 min.", "BoltzTraP2, band interpolation and Boltzmann transport, 4 runs (12 atoms): from 7 s (17 bands, 99 irreducible k-points) to 24 s (18 bands, 1,576 irreducible k-points) on 4 vCPUs (AMD EPYC), summing to 47 s.", "BoltzTraP2, band interpolation and Boltzmann transport, 2 runs (12 atoms): 76 s (18 bands, 4,232 irreducible k-points) and 8.5 min (19 bands, 11,616 irreducible k-points) on 32 vCPUs (AMD EPYC).", "Together these used 17 vCPU-hours."]}}